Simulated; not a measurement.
{"formula": "C10H17Cl5ORuS2", "space_group": "P-1", "property": "spin–orbit splittings at the band edges", "method": {"name": "r²SCAN with spin–orbit coupling", "program": "dft", "known_error": "In our tests on 11 semiconductors with no atom heavier than tellurium, r²SCAN's split-off energies were typically 5% under the measured ones (in Carrier and Wei, arXiv:cond-mat/0403409), while its gaps are usually too narrow, and its spin splittings have had only one test against measurement (Sakano et al., arXiv:1205.3005)."}, "notes": ["The bands, and so the gap, were made self-consistent with spin–orbit coupling, with no atom moved.", "The crystal has an inversion, which with time reversal keeps every level twofold, so no band's spins are split.", "Coordinates of k are in the reciprocal axes of the conventional cell.", "The remaining notes are on the crystal's structure and ground state.", "In a crystal of molecules, the gap in r²SCAN+rVV10 was typically 35 to 45% narrower than by G₀W₀ in our tests."], "structure": {"cell": {"a": 8.663, "b": 9.349, "c": 11.181, "alpha": 74.92, "beta": 84.83, "gamma": 72.86}, "sites": [["Ru", "2i", 0.0737, 0.0667, 0.1139], ["H", "2i", 0.0136, 0.2711, 0.7469], ["H", "2i", 0.0197, 0.3693, 0.8637], ["H", "2i", 0.0503, 0.1349, 0.3771], ["H", "2i", 0.1454, 0.9748, 0.4979], ["H", "2i", 0.1997, 0.451, 0.2646], ["H", "2i", 0.2062, 0.6791, 0.6944], ["H", "2i", 0.2432, 0.2426, 0.4294], ["H", "2i", 0.261, 0.5033, 0.0402], ["H", "2i", 0.2792, 0.6001, 0.2791], ["H", "2i", 0.3209, 0.7444, 0.9288], ["H", "2i", 0.3354, 0.2158, 0.2199], ["H", "2i", 0.372, 0.0591, 0.4963], ["H", "2i", 0.3873, 0.7671, 0.0674], ["H", "2i", 0.4406, 0.4891, 0.1138], ["H", "2i", 0.4745, 0.9576, 0.1826], ["H", "2i", 0.5052, 0.878, 0.3432], ["H", "2i", 0.484, 0.8532, 0.6939], ["C", "2i", 0.0546, 0.6783, 0.1802], ["C", "2i", 0.1642, 0.0512, 0.4096], ["C", "2i", 0.2177, 0.5626, 0.2168], ["C", "2i", 0.2461, 0.1079, 0.0203], ["C", "2i", 0.2717, 0.5983, 0.64], ["C", "2i", 0.2973, 0.1265, 0.4158], ["C", "2i", 0.3053, 0.722, 0.0291], ["C", "2i", 0.3145, 0.5557, 0.0965], ["C", "2i", 0.4001, 0.1268, 0.2974], ["C", "2i", 0.4266, 0.9687, 0.274], ["O", "2i", 0.355, 0.1417, 0.9655], ["S", "2i", 0.0997, 0.8359, 0.0593], ["S", "2i", 0.2281, 0.9346, 0.2951], ["Cl", "2i", 0.0108, 0.3219, 0.147], ["Cl", "2i", 0.1336, 0.5892, 0.5361], ["Cl", "2i", 0.1574, 0.9751, 0.7512], ["Cl", "2i", 0.345, 0.4159, 0.7442], ["Cl", "2i", 0.4326, 0.6647, 0.5593]], "relaxed_in": "r²SCAN+rVV10", "starting_structure": "a measured one from the Crystallography Open Database"}, "values": {"r²SCAN_gap_without_the_coupling_eV": 2.83, "r²SCAN_gap_with_the_coupling_eV": 2.83, "valence_top_at": "zone-boundary point k = (0.5, 0, 0.5)", "conduction_bottom_at": "zone-boundary point k = (0.5, 0.5, 0)", "valence_spin_splitting_meV": 0, "valence_spin_splitting_coefficient_α_eV_Å": 0, "conduction_spin_splitting_meV": 0, "conduction_spin_splitting_coefficient_α_eV_Å": 0}, "ground_state": {"method": "r²SCAN+rVV10", "program": "dft", "energy_above_hull_meV_per_atom": 115, "magnetic_order": "none"}, "notes_on_the_results": {"notes": ["Without the coupling, neither edge is a threefold level that lies clear of the other bands, so no split-off energy is given."]}, "run_times": {"this_property": ["r²SCAN single point, 2 runs (72 atoms): 9 s (12 k-points) and 20 s (60 k-points) on 16 vCPUs (AMD EPYC).", "r²SCAN single point with band energies, 2 runs (72 atoms, 12 k-points): 29 s (bands at 60 k-points) and 33 s (bands at 96 k-points) on 16 vCPUs (AMD EPYC).", "r²SCAN+SOC single point with band energies (72 atoms, 12 k-points, with a search for the band edges over many further k-points): 38 s on 16 vCPUs (AMD EPYC).", "Together these used 34 vCPU-minutes."]}}